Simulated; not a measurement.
{"formula": "Pd", "space_group": "P6_3/mmc", "property": "magnetocrystalline anisotropy and orbital moments", "method": {"name": "r²SCAN with spin–orbit coupling, in the projected form, by second variation, summed by tetrahedra", "program": "dft", "known_error": "On 20 ferromagnetic metals in our tests, given their measured structures and orders, it had the measured easy direction for 16 and the anisotropy constant within a factor of two for 10, but another order can reverse its sign. r²SCAN has no unique form for spins that can tilt. On 60 random magnets with small cells, in the DFT code but with smearing, older PAW data and coarser k-meshes, the spin–orbit part in its multicollinear form, which we trust less, differed from the projected form's by a median of 21%, and had the other sign for 6. In the projected form, second variation came within 10% of self-consistent runs for 56 of the 58 of those that had both."}, "notes": ["The anisotropy is for 0 K, and includes the dipolar energy. We haven't tested the orbital moments against measurements.", "An element's sites are numbered as they come in the structure."], "caution": "The crystal's structure or ground state is in some doubt; see the notes after the results.", "values": {"anisotropy_constant_MJ_per_m3": -1.95, "anisotropy_energy_meV_per_magnetic_atom": -0.18, "easy_plane_at_right_angles_to": "c", "direction_is_clear_of_the_k_point_error": true, "field_that_turns_it_out_of_the_plane_T": 14, "spin_magnetisation_T": 0.34, "orbital_moments_μB": {"spins along c": {"Pd1": 0.059, "Pd2": 0.058}, "spins along a": {"Pd1": 0.057, "Pd2": 0.061}}}, "structure": {"cell": {"a": 2.76, "c": 9.095}, "sites": [["Pd", "2a", 0, 0, 0], ["Pd", "2c", "1/3", "2/3", 0.25]], "relaxed_in": "r²SCAN", "starting_structure": "a calculated one from the Open Quantum Materials Database"}, "ground_state": {"method": "r²SCAN", "program": "dft", "energy_above_hull_meV_per_atom": 14, "magnetic_order": "ferromagnetic"}, "notes_on_the_results": {"notes": ["Spin–orbit coupling is added to the collinear state by second variation. In r²SCAN the spin moments within atomic spheres are Pd1 0.45, Pd2 0.47 μB.", "The spins lie in the plane at right angles to c. Along c they cost 0.182 meV per magnetic atom more, so K = −1.95 MJ/m³, to within about 0.27 from the k-points and how they are summed.", "In meV per magnetic atom, the energy along a less that along c is made of −0.132 from spin–orbit coupling in second variation with smearing, −0.051 from removing the smearing and +0.000 from the dipolar fields between the atoms (without a sample's shape). Half the change in each element's spin–orbit energy is Pd −0.114. That would add up to the first part if second order were exact.", "Orbital moments are means over a site's atoms, projected on orthogonalised (Löwdin) atomic orbitals, in second variation, and positive where parallel to the atom's spin.", "As a magnet it has no easy axis, and so no magnetic hardness.", "The dipolar part is summed over the spin density of the run without spin–orbit coupling. It leaves out each atom's field on itself, taking an atom to be all the points that lie nearest to it.", "In its projected form, r²SCAN sees the spin density only along the direction that is being tested, so a tilt of the spins away from that direction has no exchange field.", "The finest k-mesh has 21,168 points. The directions' energies are summed on it by tetrahedra, which have no smearing but converge more slowly with the k-mesh. The density, the spin and orbital moments and the elements' shares have a Gaussian smearing of 0.1 eV. The PAW data and the cutoff, of 429 eV, are the defaults of the DFT code.", "The remaining notes are on the crystal's structure and ground state.", "Another structure of this formula, a measured one (COD 9008478) in space group Fm-3m, lies 14 meV per atom below the crystal.", "DFT often gives a metal weak moments that the real one lacks, so this one's may not be real."]}, "run_times": {"this_property": ["r²SCAN single point (4 atoms, 784 k-points, spin-polarised): 7 s on 4 vCPUs (Intel Xeon).", "NumPy and SciPy, dipolar sum over the spin density: 1 s on 4 vCPUs (Intel Xeon).", "r²SCAN single point with force-theorem magnetic anisotropy, continued from the converged state, 2 runs (4 atoms, 784 k-points, spin-polarised): 44 s (6,272-point k-mesh for the non-self-consistent bands) and 81 s (21,168-point k-mesh for the non-self-consistent bands) on 4 vCPUs (Intel Xeon).", "Together these used 8.9 vCPU-minutes."]}}